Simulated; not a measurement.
{"material": "amorphous C₈₂Si₁₈ at 2.213 g/cm³", "family": "covalent amorphous films", "design": {"base": "C", "second": "Si", "second_percent": 18, "third": null, "third_percent": 0, "fourth": null, "fourth_percent": 0, "packing": 74}, "nominal_atomic_percent": {"C": 82.0, "Si": 18.0}, "method": "One cell of this glass, which learned potentials quenched from the melt and DFT then relaxed. One cell's values scatter about the glass's. Springs hindered gas molecules from forming while it was hot, and where there is Si they also hinder any O from bonding to C or H. The density is an input. So fast a quench leaves far more dangling bonds than a real film has, and the composition may really crystallise or unmix. VASP then calculated the cells in r²SCAN+rVV10 at one k-point, without spin. A cell counts as relaxed if no force is over 0.15 eV/Å. A learned potential proposes how the ions follow a strain or a field, and directions in which it slides are pinned. That can leave one cell's modulus a fifth too high. The moduli are Voigt's averages, an upper bound. Neighbours are counted within 0.4 Å of the sum of their covalent radii but not across four-membered rings, and their means are over the atoms other than hydrogen. The mean bond length averages each kind of bond's median, and leaves out bonds to hydrogen. The formation energy is from the elements' crystals and molecules, whose runs had their own cutoff and k-meshes, with no correction. The electrons' responses are plain r²SCAN's. The spectrum is of independent electrons on a finer mesh, with the empty bands raised by HSE06's shift. The index is at 633 nm, from ε∞ in a finite field, with that spectrum's dispersion. A defect's absorption can pull a cell's index below √ε∞.", "check_against_measurements": {"summary": "Against measurements on deposited films, at their measured densities, this method's mean error, and its root-mean-square error in a change, were: Young's modulus 15% high and 31% (9 cases, and 4 with no value); index 31% high and 76% (10 cases, and 7 with no value); dielectric constant κ 4% low and 23% (13 cases, and 1 with no value). Over amorphous materials of all sorts, they were 1% high and 2% for 50 bond lengths, and 1% high and 13% for 53 coordination numbers. The index did no better than predicting no change. No formation energy or thermal conductivity was compared.", "properties": {"Young's modulus": {"bar": "missed, with an error in a change of 31%, against a bar of 22% and 143% for predicting no change", "least_change_taken_as_resolved": "37%"}, "dielectric constant κ": {"bar": "missed, with an error in a change of 23%, against a bar of 15% and 40% for predicting no change", "least_change_taken_as_resolved": "27%"}, "mean bond length": {"bar": "missed, with an error in a change of 2.7% among films, against a bar of 2% and 22% for predicting no change", "least_change_taken_as_resolved": "4%"}, "mean coordination number": {"bar": "missed, with an error in a change of 13% (15% among films), against a bar of 10% and 69% for predicting no change", "least_change_taken_as_resolved": "17%"}}, "failed": {"refractive index": "an error in a change of 76%, against a bar of 3.5% and 18% for predicting no change"}}, "atoms_in_the_cell": {"C": 82, "Si": 18}, "density_g_per_cm3": 2.213, "youngs_modulus_gpa": 182.98, "mean_coordination": 3.22, "mean_bond_length_angstrom": 1.636, "formation_energy_ev_per_atom": 0.606, "pressure_gpa": -1.755, "bulk_modulus_gpa": 139.287, "shear_modulus_gpa": 71.418, "hse06_gap_between_levels_at_gamma_ev": 0.513, "failures": ["It gave no response to a field. Its gap in r²SCAN is under 0.25 eV, which is too narrow for a finite field."], "structure_from_the_learned_potential": {"cubic_cell_side_angstrom": 10.38, "positions_angstrom": {"C": [[9.144, 2.918, 4.987], [4.118, 1.157, 2.239], [3.384, 2.464, 4.267], [8.141, 3.292, 0.413], [7.054, 9.774, 9.159], [9.291, 1.571, 2.585], [9.251, 7.503, 3.794], [7.444, 5.765, 1.7], [4.426, 3.382, 4.507], [8.556, 1.854, 10.165], [6.821, 2.471, 3.888], [4.712, 10.113, 6.658], [0.667, 7.793, 1.335], [4.924, 5.49, 5.725], [3.589, 8.175, 9.185], [5.563, 8.417, 3.433], [8.772, 5.481, 1.379], [2.645, 2.496, 10.277], [7.262, 5.895, 6.764], [7.991, 1.304, 2.088], [7.128, 9.307, 5.361], [4.354, 9.236, 3.214], [4.605, 10.27, 2.237], [5.994, 8.078, 6.827], [0.905, 5.406, 3.077], [10.254, 1.427, 1.544], [5.789, 3.23, 4.501], [9.837, 2.082, 3.91], [6.682, 3.969, 5.307], [7.834, 7.658, 3.55], [8.322, 8.057, 7.578], [3.869, 9.031, 6.426], [6.164, 9.559, 6.65], [0.938, 3.765, 8.636], [3.164, 4.602, 9.534], [7.806, 3.098, 4.808], [5.842, 7.488, 2.427], [6.404, 4.871, 1.14], [3.133, 1.624, 3.228], [1.236, 1.347, 1.684], [4.178, 4.253, 0.105], [1.715, 1.468, 2.984], [2.812, 5.309, 4.786], [4.826, 6.6, 0.28], [6.818, 8.603, 4.193], [2.781, 6.557, 5.55], [8.554, 1.838, 8.61], [0.723, 0.979, 8.243], [9.06, 4.389, 0.48], [3.229, 5.811, 8.869], [7.757, 0.87, 0.652], [1.733, 8.723, 1.543], [3.889, 2.924, 0.489], [8.15, 9.33, 8.36], [5.252, 7.622, 1.109], [10.36, 6.683, 9.474], [3.99, 6.851, 9.479], [6.016, 2.451, 1.547], [4.039, 4.65, 4.997], [6.85, 3.502, 0.917], [0.821, 1.891, 4.031], [7.133, 7.261, 7.126], [6.31, 5.149, 5.983], [10.026, 8.12, 4.819], [4.15, 0.904, 7.157], [1.863, 1.251, 0.281], [2.187, 3.529, 9.419], [6.887, 10.204, 7.785], [0.648, 1.188, 9.741], [7.123, 6.895, 2.567], [9.925, 1.445, 0.163], [3.977, 9.331, 9.851], [0.301, 7.376, 0.115], [6.921, 10.273, 0.127], [2.398, 9.211, 6.484], [6.861, 1.892, 2.646], [4.668, 7.84, 6.458], [4.168, 6.647, 6.015], [1.827, 5.133, 3.835], [9.735, 3.592, 6.255], [4.696, 2.188, 1.379], [5.132, 5.198, 0.598]], "Si": [[8.935, 9.137, 5.952], [10.08, 2.603, 7.902], [2.245, 0.66, 7.02], [1.593, 8.108, 5.101], [6.946, 1.698, 7.751], [1.948, 2.369, 5.429], [8.924, 5.111, 7.138], [2.63, 8.703, 3.114], [2.123, 6.164, 7.374], [9.437, 0.21, 7.811], [1.201, 4.142, 6.713], [1.868, 8.447, 8.19], [4.767, 2.528, 7.694], [10.047, 6.499, 2.387], [9.984, 4.874, 9.342], [2.311, 9.764, 0.041], [10.009, 7.176, 7.714], [5.329, 9.447, 0.716]]}}, "structure_relaxed_by_dft": {"cubic_cell_side_angstrom": 10.38, "positions_angstrom": {"C": [[9.136, 2.916, 4.976], [4.126, 1.117, 2.244], [3.393, 2.441, 4.295], [8.128, 3.289, 0.384], [7.102, 9.781, 9.073], [9.291, 1.571, 2.591], [9.25, 7.507, 3.827], [7.425, 5.728, 1.752], [4.415, 3.385, 4.495], [8.543, 1.846, 10.165], [6.822, 2.493, 3.855], [4.691, 10.155, 6.628], [0.71, 7.827, 1.298], [4.92, 5.53, 5.653], [3.626, 8.116, 9.15], [5.6, 8.436, 3.46], [8.768, 5.467, 1.387], [2.628, 2.461, 10.278], [7.217, 5.889, 6.766], [7.986, 1.297, 2.084], [7.139, 9.33, 5.412], [4.363, 9.243, 3.238], [4.636, 10.237, 2.206], [5.969, 8.11, 6.827], [0.844, 5.401, 3.057], [10.255, 1.43, 1.555], [5.794, 3.274, 4.42], [9.833, 2.08, 3.909], [6.685, 4.015, 5.237], [7.841, 7.64, 3.593], [8.25, 7.964, 7.643], [3.862, 9.058, 6.413], [6.165, 9.601, 6.659], [0.931, 3.739, 8.612], [3.156, 4.573, 9.554], [7.795, 3.119, 4.776], [5.864, 7.508, 2.425], [6.396, 4.843, 1.178], [3.141, 1.578, 3.243], [1.239, 1.335, 1.679], [4.157, 4.225, 0.13], [1.732, 1.474, 2.982], [2.812, 5.341, 4.706], [4.863, 6.561, 0.279], [6.827, 8.579, 4.245], [2.769, 6.575, 5.497], [8.506, 1.783, 8.603], [0.697, 0.965, 8.237], [9.047, 4.403, 0.464], [3.279, 5.768, 8.861], [7.748, 0.86, 0.626], [1.739, 8.759, 1.546], [3.863, 2.887, 0.501], [8.215, 9.063, 8.539], [5.277, 7.597, 1.117], [0.0, 6.687, 9.443], [4.055, 6.804, 9.458], [5.999, 2.436, 1.553], [4.041, 4.687, 4.92], [6.846, 3.485, 0.902], [0.828, 1.926, 4.025], [7.058, 7.241, 7.141], [6.296, 5.166, 5.94], [10.03, 8.148, 4.852], [4.111, 0.944, 7.146], [1.845, 1.221, 0.287], [2.18, 3.507, 9.424], [6.631, 10.327, 7.878], [0.631, 1.182, 9.752], [7.121, 6.873, 2.593], [9.921, 1.457, 0.166], [3.971, 9.315, 9.787], [0.387, 7.416, 0.04], [6.966, 10.253, 0.076], [2.377, 9.199, 6.516], [6.846, 1.866, 2.63], [4.647, 7.876, 6.428], [4.158, 6.673, 5.966], [1.798, 5.158, 3.79], [9.732, 3.61, 6.247], [4.675, 2.164, 1.389], [5.109, 5.168, 0.632]], "Si": [[8.932, 9.131, 6.028], [10.037, 2.575, 7.9], [2.202, 0.658, 7.019], [1.58, 8.129, 5.11], [6.846, 1.795, 7.774], [1.936, 2.359, 5.44], [8.918, 5.137, 7.144], [2.645, 8.734, 3.155], [2.198, 6.121, 7.349], [9.429, 0.09, 7.939], [1.204, 4.13, 6.729], [1.927, 8.371, 8.211], [4.73, 2.633, 7.563], [10.042, 6.538, 2.361], [9.988, 4.868, 9.319], [2.301, 9.739, 10.359], [10.025, 7.26, 7.645], [5.332, 9.416, 0.663]]}}, "run_times": ["melt and quenches on learned NEPs in LAMMPS, and an anneal on PET-MAD-S 1.6, 6 runs (100 atoms): 2,780 to 2,865 s each on 4 vCPUs (Intel Xeon).", "r²SCAN+rVV10 relaxation in VASP, 4 runs (100 atoms): 242 to 678 s each on 16 vCPUs (AMD EPYC, Intel Xeon).", "a step, with no result, 3 runs: 69 to 76 s each on 16 vCPUs (AMD EPYC).", "r²SCAN+rVV10 elastic constants in VASP, 4 runs (100 atoms): 537 to 862 s each on 16 vCPUs (AMD EPYC, Intel Xeon).", "HSE06 levels in VASP, 3 runs (100 atoms): 72 to 108 s each on 16 vCPUs (AMD EPYC, Intel Xeon).", "r²SCAN optical spectrum in VASP, 3 runs (100 atoms): 278 to 399 s each on 16 vCPUs (AMD EPYC, Intel Xeon)."]}